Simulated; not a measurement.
{"formula": "Al4Sb3As", "space_group": "P-43m", "property": "a dopant's or impurity's charge states, levels and formation energy", "of": {"defect": "interstitial Ta"}, "series": ["Guests between the atoms in Al4Sb3As (P-43m)", "Ta between the atoms in different crystals"], "results": {"r²SCAN+rVV10": {"method": {"name": "r²SCAN+rVV10 supercell at one k-point, searched from several starting structures in PBEsol, corrected for its size, and set against HSE06's band edges, with the energies of the states that are stable or nearly so from a larger supercell of 96 atoms at four k-points", "program": "VASP 6.6.1 for the supercells and the alignment of the band edges, and our DFT code for the host's permittivities, gap in HSE06 and competing phases, with our own scripts for the search, the relaxations and the size correction", "known_error": "As it's run here, against 10 measured levels of interstitials (all in Si or Ge), this method was 0.08 eV off on average, or 7% of the gap (18% at worst), where guessing mid-gap is 27% off. Any that it didn't find in the gap (2) count as at its edge. That passed our mark. As it's run here, against 33 measured levels of 4d and 5d metals on a site (21 in Si or Ge), this method was 0.18 eV off on average, or 14% of the gap (35% at worst), and mostly too high, where guessing mid-gap is 26% off. Any that it didn't find in the gap (5) count as at its edge. That passed our mark. The tests of the method as it's run here weren't blind: the calculation, and our rules for which values count, were refined after results on those cases had been seen, though nothing was fitted to them. Formation energies were checked only for 8 interstitial 3d metals in Si, and were 0.43 eV (16%) from measured ones on average, and mostly too low.", "formation_energies": "They are VASP's, all lowered by 0.03 eV, which is our DFT code's difference from it on single points at a charge of +2, each with its own elements. That is because VASP's PAW files here are lighter."}, "values": {"host_band_gap_in_HSE06_eV": 1.42, "stable_charges": [2, 1, 0], "transition_levels": [{"charges": "+2/+1", "above_valence_band_eV": 0.83, "below_conduction_band_eV": 0.6}, {"charges": "+1/0", "above_valence_band_eV": 1.2, "below_conduction_band_eV": 0.22}], "formation_energy_with_fermi_level_at_valence_band_top_eV": {"+4": 2.73, "+3": 2.05, "+2": 1.75, "+1": 2.57, "0": 3.77, "-1": 5.33, "-2": 7.52}, "formation_energy_with_fermi_level_in_mid_gap_eV": 3.17, "growth_for_these_energies": {"favours_the_defect": "most", "chemical_potentials_from_elements_at_0_K_eV": {"Ta": -0.44}, "in_equilibrium_with": ["the phases into which the crystal would decompose, in its place", "solid TaAl₃ from the Materials Project", "solid AlAs from the Materials Project", "solid TaAs from the Materials Project"]}, "unpaired_electrons": {"+2": 3, "+1": 2, "0": 1}, "capture_of_a_carrier": {"check_of_the_relaxation_energy": {"method": "r²SCAN+rVV10 in VASP, on its own structures, corrected for each cell's size", "in_the_first_supercell_at_one_k_point_eV": 0.1, "in_96_atoms_with_four_k_points_eV": 0.12}, "charge_before": 1, "captures": "hole", "zero_phonon_line_eV": 0.83, "relaxation_energy_eV": 0.1, "mean_phonon_energy_meV": null, "huang_rhys_factor": null, "classical_barrier_to_nonradiative_capture_eV": null, "emission_peak_if_radiative_eV": 0.73, "emission_width_at_300_K_eV": 0.17}}, "bader_charges": {"method": "Bader's partition of r²SCAN+rVV10's density in our DFT code, on VASP's structures and spins, in units of e. They are usually much smaller than formal charges.", "by_the_cell's_charge": {"+2": {"guest": 0.63, "nearest_neighbours": [{"element": "Al", "count": 4, "mean_charge": 1.86, "in_the_perfect_crystal": 1.91}, {"element": "Sb", "count": 6, "mean_charge": -1.75, "in_the_perfect_crystal": -1.87}]}, "+1": {"guest": 0.32, "nearest_neighbours": [{"element": "Al", "count": 4, "mean_charge": 1.85, "in_the_perfect_crystal": 1.91}, {"element": "Sb", "count": 6, "mean_charge": -1.77, "in_the_perfect_crystal": -1.87}]}, "0": {"guest": 0.1, "nearest_neighbours": [{"element": "Al", "count": 4, "mean_charge": 1.83, "in_the_perfect_crystal": 1.91}, {"element": "Sb", "count": 6, "mean_charge": -1.8, "in_the_perfect_crystal": -1.87}]}}}, "second_code": {"method": "Our DFT code repeated the stable states in r²SCAN+rVV10 as single points on VASP's structures and spins, with its own PAW files and its own energies of the elements. It then searched each for a lower electronic state, with the spin free and the atoms held. The structures, the band edges, any change in a larger supercell and any hydrogen-like estimate are taken from the first calculation, so those aren't checked.", "levels_above_valence_band": {"(+2/+1)": {"VASP_eV": 0.83, "dft_eV": 0.84, "difference_as_percent_of_the_gap": 1.1}, "(+1/0)": {"VASP_eV": 1.2, "dft_eV": 1.21, "difference_as_percent_of_the_gap": 0.9}}, "formation_energy_from_the_elements_in_mid_gap": {"VASP_eV": 2.76, "dft_eV": 2.73, "difference_as_percent": -1.1}, "search_by_charge": {"+2": "It found no state more than 0.05 eV lower.", "+1": "It found no state more than 0.05 eV lower.", "0": "It found no state more than 0.05 eV lower."}}}, "HSE06": {"method": {"name": "HSE06 supercell at one k-point, with the atoms relaxed from where r²SCAN+rVV10 left them after a search in PBEsol, and corrected for its size, with r²SCAN+rVV10's changes of energy in a larger supercell of 96 atoms at four k-points", "program": "Our DFT code, after the semilocal runs in VASP 6.6.1, with our own scripts for the search, the relaxations and the size correction", "known_error": "As it's run here, against 9 measured levels of interstitials (all in Si or Ge), this method was 0.13 eV off on average, or 12% of the gap (28% at worst), where guessing mid-gap is 26% off. Any that it didn't find in the gap (2) count as at its edge. That missed our pass mark, since it lacked over a fifth of the levels. It gave no value for 1 more. As it's run here, against 33 measured levels of 4d and 5d metals on a site (21 in Si or Ge), this method was 0.12 eV off on average, or 10% of the gap (32% at worst), and mostly too high, where guessing mid-gap is 26% off. Any that it didn't find in the gap (6) count as at its edge. That passed our mark. The tests of the method as it's run here weren't blind: the calculation, and our rules for which values count, were refined after results on those cases had been seen, though nothing was fitted to them."}, "values": {"host_band_gap_eV": 1.42, "stable_charges": [2, 1, 0], "transition_levels": [{"charges": "+2/+1", "above_valence_band_eV": 0.81, "below_conduction_band_eV": 0.62}, {"charges": "+1/0", "above_valence_band_eV": 1.2, "below_conduction_band_eV": 0.22}], "capture_of_a_carrier": {"check_of_the_relaxation_energy": {"method": "r²SCAN+rVV10 in VASP, on its own structures, corrected for each cell's size", "in_the_first_supercell_at_one_k_point_eV": 0.1, "in_96_atoms_with_four_k_points_eV": 0.12}, "charge_before": 1, "captures": "hole", "zero_phonon_line_eV": 0.81, "relaxation_energy_eV": 0.12, "mean_phonon_energy_meV": 33, "huang_rhys_factor": 3.6, "classical_barrier_to_nonradiative_capture_eV": 1.0, "emission_peak_if_radiative_eV": 0.69, "emission_width_at_300_K_eV": 0.2}}}, "DD-RSH-CAM": {"method": {"name": "DD-RSH-CAM supercell at one k-point, with the atoms relaxed from where r²SCAN+rVV10 left them after a search in PBEsol, and corrected for its size, with r²SCAN+rVV10's changes of energy in a larger supercell of 96 atoms at four k-points", "program": "Our DFT code, after the semilocal runs in VASP 6.6.1, with our own scripts for the search, the relaxations and the size correction", "known_error": "As it's run here, against 9 measured levels of interstitials (all in Si or Ge), this method was 0.23 eV off on average, or 20% of the gap (54% at worst), and mostly too high, where guessing mid-gap is 26% off. Any that it didn't find in the gap (2) count as at its edge. That missed our pass mark, since it lacked over a fifth of the levels. It gave no value for 1 more. As it's run here, against 31 measured levels of 4d and 5d metals on a site (21 in Si or Ge), this method was 0.17 eV off on average, or 13% of the gap (32% at worst), and mostly too high, where guessing mid-gap is 25% off. Any that it didn't find in the gap (6) count as at its edge. That passed our mark. It gave no value for 2 more. The tests of the method as it's run here weren't blind: the calculation, and our rules for which values count, were refined after results on those cases had been seen, though nothing was fitted to them."}, "values": {"host_band_gap_eV": 1.47, "stable_charges": [2, 1, 0], "transition_levels": [{"charges": "+2/+1", "above_valence_band_eV": 0.84, "below_conduction_band_eV": 0.64}, {"charges": "+1/0", "above_valence_band_eV": 1.21, "below_conduction_band_eV": 0.27}], "capture_of_a_carrier": {"check_of_the_relaxation_energy": {"method": "r²SCAN+rVV10 in VASP, on its own structures, corrected for each cell's size", "in_the_first_supercell_at_one_k_point_eV": 0.1, "in_96_atoms_with_four_k_points_eV": 0.12}, "charge_before": 1, "captures": "hole", "zero_phonon_line_eV": 0.84, "relaxation_energy_eV": 0.12, "mean_phonon_energy_meV": 33, "huang_rhys_factor": 3.5, "classical_barrier_to_nonradiative_capture_eV": 1.12, "emission_peak_if_radiative_eV": 0.72, "emission_width_at_300_K_eV": 0.19}}}}, "agreement": "The functionals r²SCAN+rVV10, HSE06 and DD-RSH-CAM agree that this defect can turn positive (a donor level), and that it is stable at a charge of +2, +1 and 0. A level counts here however deep it is, and needn't dope the crystal. Of the levels that can be compared, (+1/0) differs most: r²SCAN+rVV10, HSE06 and DD-RSH-CAM put it 85%, 85% and 82% of the way up their gaps, and differ by 3% of the gap. These results aren't independent: the hybrids start from r²SCAN+rVV10's structures and spins, or from each other's, and try no other charge, and r²SCAN+rVV10 takes HSE06's band edges.", "formation_energy_from_the_elements_in_mid_gap": {"about": "The guest comes from its element at 0 K, and any atom that it replaces returns to its own, so no compound limits their chemical potentials. The Fermi level is in the middle of HSE06's gap, and each method has its own lowest charge there. The elements have r²SCAN's structures and magnetic orders in each method, but for weak moments and moves worth under 0.05 eV, and any change that r²SCAN found in a larger supercell is added in each. Unless it's noted otherwise, the r²SCAN and rev-vdW-DF2 values are VASP's, shifted by our DFT code's difference from it on single points in r²SCAN. The HSE06 value comes from the same code and supercells as its levels, with no dispersion forces. The rev-vdW-DF2 value comes from single points in VASP on r²SCAN's structures and spins, at each charge within 0.5 eV of the lowest in r²SCAN. HSE06's and rev-vdW-DF2's formation energies haven't been checked against measurements. The charge in mid-gap is +2 in r²SCAN+rVV10, +2 in HSE06, +1 in rev-vdW-DF2. HSE06's value rests on elemental Ta, and a hybrid is poorly suited to a metal with partly filled d bands.", "r²SCAN+rVV10": {"program": "VASP, shifted towards our DFT code", "charge": 2, "energy_eV": 2.73}, "HSE06": {"program": "our DFT code", "charge": 2, "energy_eV": 2.77, "by_charge_with_fermi_level_at_valence_band_top_eV": {"+2": 1.35, "+1": 2.16, "0": 3.36}}, "rev-vdW-DF2": {"program": "VASP, shifted towards our DFT code", "charge": 1, "energy_eV": 3.05}, "agreement": {"on_the_sign": "they agree", "spread_eV": 0.32, "spread_as_percent_of_the_mean_size": 11}}, "explaining_quantities": {"about": "These are for the first supercell, and the charges that came out stable, except those whose energy is only an estimate. Each functional relaxes from the last one's structure, and stops once it's predicted to gain under 8 meV more (16 in r²SCAN, after its first step), so distances may be a few hundredths of an Å off its own minimum, or still the last one's. One k-point can split bonds that should be equal, by as much as 6% for a soft centre in a narrow gap, and so a splitting of that size doesn't show a real distortion. A guest's move off its site may be false too. Orbitals are Kohn–Sham ones at the supercell's one k-point, which misses the band edges, and count from that functional's own valence-band top with no correction for the cell's charge, so they aren't transition levels. The nearest atoms needn't all be bonded.", "host_band_edges_on_r²SCAN+rVV10's_structure_with_the_mean_potentials_aligned": {"r²SCAN+rVV10": {"valence_band_top_eV": 0.0, "conduction_band_bottom_eV": 1.13}, "HSE06": {"valence_band_top_eV": -0.26, "conduction_band_bottom_eV": 1.17}}, "host_static_permittivity_in_r²SCAN_principal_values": [11.3, 11.3, 11.3], "r²SCAN+rVV10": {"moments_and_shares": "within VASP's atomic spheres", "by_charge": {"+2": {"no_atom_moved_in_this_functional": true, "nearest_atoms_Å": {"Al": [2.81, 2.81, 2.84, 2.84], "Sb": [3.01, 3.01, 3.01, 3.01, 3.02, 3.02]}, "largest_move_of_a_host_atom_Å": 0.12, "the_cell's_moment_μB": 3, "moment_on_the_guest_μB": 1.53, "highest_filled_orbital": {"eV": -0.04, "percent_on_the_guest": 61}, "lowest_empty_orbital": {"eV": 1.0, "percent_on_the_guest": 58}}, "+1": {"no_atom_moved_in_this_functional": true, "nearest_atoms_Å": {"Al": [2.73, 2.74, 2.83, 2.84], "Sb": [3.0, 3.01, 3.01, 3.02, 3.03, 3.07]}, "largest_move_of_a_host_atom_Å": 0.11, "the_cell's_moment_μB": 2, "moment_on_the_guest_μB": 1.02, "highest_filled_orbital": {"eV": 0.7, "percent_on_the_guest": 64}, "lowest_empty_orbital": {"eV": 1.12, "percent_on_the_guest": 53}}, "0": {"no_atom_moved_in_this_functional": true, "nearest_atoms_Å": {"Al": [2.73, 2.74, 2.76, 2.76], "Sb": [3.01, 3.02, 3.02, 3.03, 3.06, 3.07]}, "largest_move_of_a_host_atom_Å": 0.06, "the_cell's_moment_μB": 1, "moment_on_the_guest_μB": 0.57, "highest_filled_orbital": {"eV": 0.84, "percent_on_the_guest": 62}, "lowest_empty_orbital": {"eV": 1.46, "percent_on_the_guest": 64}}}}, "HSE06": {"moments_and_shares": "Hirshfeld's and Voronoi's, in our DFT code", "by_charge": {"+2": {"nearest_atoms_Å": {"Al": [2.81, 2.82, 2.84, 2.84], "Sb": [3.01, 3.02, 3.02, 3.02, 3.02, 3.03]}, "largest_move_of_a_host_atom_Å": 0.13, "the_cell's_moment_μB": 3, "moment_on_the_guest_μB": 1.86, "highest_filled_orbital": {"eV": -0.08, "percent_on_the_guest": 38}, "lowest_empty_orbital": {"eV": 1.39, "percent_on_the_guest": 26}}, "+1": {"no_atom_moved_in_this_functional": true, "nearest_atoms_Å": {"Al": [2.72, 2.73, 2.83, 2.83], "Sb": [3.0, 3.01, 3.01, 3.02, 3.03, 3.07]}, "largest_move_of_a_host_atom_Å": 0.11, "the_cell's_moment_μB": 2, "moment_on_the_guest_μB": 1.23, "highest_filled_orbital": {"eV": 0.73, "percent_on_the_guest": 38}, "lowest_empty_orbital": {"eV": 1.5, "percent_on_the_guest": 22}}, "0": {"no_atom_moved_in_this_functional": true, "nearest_atoms_Å": {"Al": [2.73, 2.74, 2.75, 2.75], "Sb": [3.01, 3.02, 3.02, 3.03, 3.06, 3.07]}, "largest_move_of_a_host_atom_Å": 0.06, "the_cell's_moment_μB": 1, "moment_on_the_guest_μB": 0.67, "highest_filled_orbital": {"eV": 0.91, "percent_on_the_guest": 34}, "lowest_empty_orbital": {"eV": 1.86, "percent_on_the_guest": 10}}}}, "DD-RSH-CAM": {"moments_and_shares": "Hirshfeld's and Voronoi's, in our DFT code", "by_charge": {"+2": {"nearest_atoms_Å": {"Al": [2.82, 2.82, 2.84, 2.84], "Sb": [3.01, 3.02, 3.02, 3.03, 3.02, 3.03]}, "largest_move_of_a_host_atom_Å": 0.13, "the_cell's_moment_μB": 3, "moment_on_the_guest_μB": 1.87, "highest_filled_orbital": {"eV": -0.15, "percent_on_the_guest": 36}, "lowest_empty_orbital": {"eV": 1.45, "percent_on_the_guest": 24}}, "+1": {"no_atom_moved_in_this_functional": true, "nearest_atoms_Å": {"Al": [2.72, 2.74, 2.83, 2.83], "Sb": [3.0, 3.01, 3.01, 3.02, 3.03, 3.07]}, "largest_move_of_a_host_atom_Å": 0.11, "the_cell's_moment_μB": 2, "moment_on_the_guest_μB": 1.26, "highest_filled_orbital": {"eV": 0.71, "percent_on_the_guest": 36}, "lowest_empty_orbital": {"eV": 1.55, "percent_on_the_guest": 21}}, "0": {"no_atom_moved_in_this_functional": true, "nearest_atoms_Å": {"Al": [2.73, 2.74, 2.75, 2.75], "Sb": [3.01, 3.02, 3.02, 3.03, 3.06, 3.07]}, "largest_move_of_a_host_atom_Å": 0.06, "the_cell's_moment_μB": 1, "moment_on_the_guest_μB": 0.71, "highest_filled_orbital": {"eV": 0.86, "percent_on_the_guest": 33}, "lowest_empty_orbital": {"eV": 1.92, "percent_on_the_guest": 10}}}}}, "structure": {"host": {"relaxed_in": "r²SCAN+rVV10", "relaxed_by": "our DFT code", "cell": {"a": 6.035}, "sites": [["Al", "4e", 0.2401, 0.2401, 0.2401], ["Sb", "3c", 0, 0.5, 0.5], ["As", "1a", 0, 0, 0]], "starting_structure": "an ordered model of a disordered alloy, made by putting other elements into a structure from the Materials Project or the Crystallography Open Database and relaxing it with the learned potential PET-OMat"}, "defect_in_r²SCAN+rVV10": {"supercell_vectors_Å": [[-6.035, -6.035, 6.035], [-6.035, 6.035, 6.035], [-6.035, 0.0, -12.07]], "the_16_nearest_atoms_from_the_guest_by_charge_Å": {"+2": [["Al", 1.62, 1.62, -1.63], ["Al", -1.62, 1.62, 1.64], ["Al", 1.64, -1.63, 1.64], ["Al", -1.65, -1.64, -1.63], ["Sb", 0.0, -3.01, 0.0], ["Sb", 0.0, 3.01, 0.0], ["Sb", -0.03, 0.0, -3.01], ["Sb", 3.01, 0.0, 0.0], ["Sb", 0.02, 0.0, 3.02], ["Sb", -3.02, 0.0, 0.01], ["Al", 1.58, -1.57, -4.47], ["Al", -1.6, 4.45, -1.59], ["Al", 4.45, 1.61, 1.6], ["Al", -4.45, 1.61, -1.59], ["Al", 1.6, 4.45, 1.6], ["Al", -1.58, -1.57, 4.47]], "+1": [["Al", 1.55, 1.6, -1.58], ["Al", -1.56, 1.6, 1.58], ["Al", -1.64, -1.64, -1.63], ["Al", 1.63, -1.64, 1.64], ["Sb", 0.0, -3.0, 0.01], ["Sb", 3.01, -0.05, 0.0], ["Sb", -3.01, -0.05, 0.01], ["Sb", -0.02, -0.05, -3.02], ["Sb", 0.01, -0.05, 3.03], ["Sb", 0.0, 3.07, 0.0], ["Al", -4.44, 1.57, -1.57], ["Al", 4.43, 1.57, 1.58], ["Al", -1.59, 1.58, -4.45], ["Al", 1.59, 1.57, 4.46], ["Al", -1.61, 4.46, -1.6], ["Al", 1.6, 4.46, 1.61]], "0": [["Al", 1.56, 1.6, -1.57], ["Al", -1.57, 1.6, 1.58], ["Al", -1.59, -1.62, -1.57], ["Al", 1.58, -1.62, 1.58], ["Sb", -0.03, -0.01, -3.01], ["Sb", 3.02, -0.01, 0.0], ["Sb", 0.01, -0.01, 3.02], ["Sb", -3.03, -0.01, 0.01], ["Sb", 0.0, 3.06, 0.0], ["Sb", 0.0, -3.07, 0.0], ["Al", 1.57, -1.59, -4.44], ["Al", 4.44, 1.6, 1.57], ["Al", -4.45, 1.6, -1.56], ["Al", -1.59, 1.6, -4.45], ["Al", 4.46, -1.6, -1.58], ["Al", -1.58, -1.59, 4.46]]}}}, "notes": {"on all the methods": ["Charges from +5 to −3 were calculated, in a supercell of 48 atoms whose images lie 10.5 Å apart. There, at one mean-value k-point, away from Γ, VASP relaxed 169 defect structures with PBEsol, and then, with r²SCAN+rVV10, the best at each charge that the defect held. A relaxation stops, often at its first step in the second functional, once it is predicted to gain under 4 meV more in the first or 8 meV in the second (16 after its first step), and that gain is counted. One that runs out of steps may have up to 50 meV left. The size correction (after Kumagai and Oba) uses a static permittivity of 11.3. Of the structures in PBEsol, 120 began from random places, at charges of +3, +2, +1, 0 and −1. An earlier best structure at each such charge was also relaxed further in PBEsol, towards a tolerance of 0.2 meV. Where PBEsol left other forms near the best there, the lowest few were relaxed in r²SCAN+rVV10 too. Last, one in PBEsol began from the best structure of a nearby charge. That stage found no clearly lower state that is counted.", "Only its likeliest places and some random ones were calculated, so a lower one may have been missed.", "A guest that takes a host atom's site, and leaves that atom between the others, can count as this defect too, but the search often misses such forms. The values aren't compared with those of the two as separate defects, which may cost less.", "Only the nearest neighbours are listed, so longer bonds may be left out.", "Every value leaves out spin–orbit coupling, which in r²SCAN+rVV10 narrows the host's gap by 0.18 eV (16%). It is strong in the 5d shell of Ta, so any level or spin that involves that shell is less sure.", "The host was relaxed with its symmetry kept. On a coarser k-mesh that both codes took, VASP's gap with the supercell's PAW files differs from our DFT code's in HSE06 by +0.018 eV (+1.3%), and in DD-RSH-CAM by +0.088 eV (+6.0%). The conduction-band bottom is set by our DFT code's gap, so depths below it from VASP's cells would change by as much against VASP's own.", "DD-RSH-CAM's share of exact exchange comes from the electronic permittivity in r²SCAN, and wasn't made self-consistent. Fitted to the screening in the random-phase approximation on r²SCAN's bands, its inverse range is 1.16 Å⁻¹.", "The search can still miss a lower structure. In 91 settled defects of a random sample, twelve further random starting structures at each charge that they held lowered the least energy at some Fermi level by over 0.1 eV in 11, in r²SCAN's first supercell. The median of those falls was 0.4 eV (17% of the gap), and the largest 1.9 eV. Counting unstable charges too, 27 of 424 states fell by over 0.1 eV. This record's search had one more round than was tested there, and how often that still misses a structure wasn't measured.", "To scale any error here, 0.1 eV is 7% of this crystal's gap in HSE06. The tests and other runs of ours that the methods' notes cite mostly used earlier builds of the programs."], "on r²SCAN+rVV10": ["Aligned by the mean electrostatic potential, HSE06's valence-band top lies 0.26 eV below r²SCAN+rVV10's, and its conduction-band bottom 0.04 eV above r²SCAN+rVV10's, whose gap is 1.13 eV with the supercell's settings. Unless it is said below, a deep level stays put while those edges move, so its depth changes by that edge's shift.", "With r²SCAN+rVV10, VASP also relaxed the states that are stable or nearly so in a larger supercell, of 96 atoms whose images lie 14.8 Å apart, and corrected them likewise. That changed their energies by +0.01 eV at +2, +0.10 eV at +1, +0.19 eV at 0 and +0.10 eV at −1. In that cell they and the perfect crystal were last relaxed with four k-points in place of one, which by itself changed their energies by up to 0.12 eV. The results include those changes, while the structures and the relaxation that follows a capture are the first cell's. Any other charge takes the change of the nearest one that was repeated. Counting from the valence-band top, the first cell alone gave (+2/+1) at 0.74 eV; (+1/0) at 1.11 eV.", "No negative state was found to be stable in the gap (though the crossing (0/−1) lies only 0.13 eV inside the conduction band).", "At a charge of +2, with three unpaired electrons and 87% of the atoms' spin on one Ta, it has 4 Al at 2.81 to 2.84 Å and 6 Sb at 3.01 Å. At a charge of +1, with two unpaired electrons and 85% of the atoms' spin on one Ta, it has 4 Al at 2.73 to 2.84 Å and 6 Sb at 3.00 to 3.07 Å. At a charge of 0, with one unpaired electron and 85% of the atoms' spin on one Ta, it has 4 Al at 2.75 Å and 6 Sb at 3.01 to 3.07 Å.", "These energies put the crystal 26 meV per atom above its competing phases of other formulas, which is within the functional's error, so it is taken as level with them, which narrows the chemical potentials' range or fixes them. From its element at 0 K, whatever else that would form, it costs 0.44 eV less.", "At a charge of +1 the defect can capture a hole from the valence-band top, which frees 0.83 eV. The atoms then move, by 1.6 amu^½ Å in mass-weighted distance, and give 0.10 eV to phonons, so the emission peaks at 0.73 eV. Of that relaxation, 0.03 eV is the correction for the cell's size, mostly for the ions' polarisation beyond it. The motion and its forces are only those within the cell. They relax too little within the cell for the phonons' energy to be told from noise, but by a classical estimate the band is 0.17 eV wide at half its height at 300 K. As it came, that energy is 31 meV, for a Huang–Rhys factor of 3.2, which is only for information. The two states' parabolas cross 1.3 eV up, which is the classical barrier to capture without light. Any error in HSE06's gap passes into these energies. This isn't the light of a transition within Ta's own d or f shells, which wasn't calculated. With so little relaxation the barrier can't be told from noise either. In our tests of an earlier version of this method in GaN, emission peaks were 0.15 to 0.9 eV too low, or 4 to 26% of its gap.", "Where Ta has a partly filled d or f shell, its levels are less sure, since r²SCAN misplaces such a shell.", "With the Fermi level at the valence-band top, the formation energy is 4.12 eV at a charge of +5 and 9.97 eV at −3. By these runs those charges are never stable, and in a larger cell the defect may not keep them.", "At a charge of −2, where it isn't stable, the last carriers may be the band's own, which only so small a cell holds near the defect. The size correction reaches 2.6 eV in the first supercell, so the energy at a charge of +4 and +3 is less sure.", "The chemical potentials rest on energies at 0 K in r²SCAN+rVV10, by our DFT code, of the elements, the host and any competing phases, each relaxed within its symmetry and searched for lower magnetic states in small cells. Those phases were picked from lists of known and predicted crystals by earlier calculations and learned potentials' estimates, so one may have been missed. Unmeasured cells that seem to be only the host with a little of the guest weren't counted."], "on HSE06": ["Our DFT code then relaxed the perfect cell and twelve of the defect's structures in HSE06, on the same lattice but without dispersion forces. The perfect cell's atoms moved by up to 0.01 Å, which gained 0.00 eV, and the defect's structures were given the same moves beforehand. The valence-band top and the gap of 1.42 eV are HSE06's by our DFT code for the crystal's own cell, whose atoms were relaxed likewise, but on a k-mesh and with its symmetry kept. That hardly changed the gap.", "At each structure's end our DFT code searched for a lower electronic state, with the net spin free. The atoms were held in that search, so it can miss a state that is lower only once they have moved. For the states that count it found none more than 0.03 eV lower.", "With r²SCAN+rVV10, VASP also relaxed the states that are stable or nearly so in a larger supercell, of 96 atoms whose images lie 14.8 Å apart, and corrected them likewise. That changed their energies by +0.01 eV at +2, +0.10 eV at +1, +0.19 eV at 0 and +0.10 eV at −1. In that cell they and the perfect crystal were last relaxed with four k-points in place of one, which by itself changed their energies by up to 0.12 eV. HSE06 wasn't run in that cell, and its energies at those charges are given the same changes. Any other charge takes the change of the nearest one that was repeated.", "As the Fermi level rises through the gap, the defect's charge goes from +2 to +1, then 0. (+2/+1) lies 0.81 eV above the valence-band top and 0.62 eV below the conduction-band bottom. (+1/0) lies 1.20 eV above the valence-band top and 0.22 eV below the conduction-band bottom. No negative state was found to be stable in the gap (though the crossing (0/−1) lies only 0.12 eV inside the conduction band).", "Counting from the valence-band top, the study from r²SCAN+rVV10's energies, in the same gap, has (+2/+1) at 0.83 eV; (+1/0) at 1.20 eV.", "At a charge of +2, with three unpaired electrons and 62% of the atoms' spin on one Ta, it has 4 Al at 2.83 Å and 6 Sb at 3.02 Å. At a charge of +1, with two unpaired electrons and 62% of the atoms' spin on one Ta, it has 4 Al at 2.72 to 2.83 Å and 6 Sb at 3.00 to 3.07 Å. At a charge of 0, with one unpaired electron and 63% of the atoms' spin on one Ta, it has 4 Al at 2.74 Å and 6 Sb at 3.01 to 3.07 Å.", "The defect's own relaxation in HSE06 gained 0.02 eV at +5, 0.01 eV at +4, 0.01 eV at +3, 0.00 eV at +2, 0.00 eV at +1, 0.00 eV at 0, 0.00 eV at −1, 0.00 eV at −2 and 0.00 eV at −3.", "At a charge of +1 the defect can capture a hole from the valence-band top, which frees 0.81 eV. The atoms then move, by 1.6 amu^½ Å in mass-weighted distance, and give 0.12 eV to phonons, so the emission peaks at 0.69 eV. Of that relaxation, 0.03 eV is the correction for the cell's size, mostly for the ions' polarisation beyond it. The motion and its forces are only those within the cell. By the forces that set off that motion, the phonons' mean energy is 33 meV, and so the Huang–Rhys factor is 3.6. That makes the band 0.15 eV wide at half its height in the cold, and 0.20 eV at 300 K. The two states' parabolas cross 1.0 eV up, which is the classical barrier to capture without light. Any error in HSE06's gap passes into these energies. Stiff modes rule the phonons' mean energy, so the Huang–Rhys factor is a lower bound. This isn't the light of a transition within Ta's own d or f shells, which wasn't calculated. This hybrid's light, as it's calculated here, wasn't checked against measurement.", "Where Ta has a partly filled d or f shell, its levels are less sure, since its starting structures and spins come from semilocal functionals, and a hybrid too can misplace such a shell."], "on DD-RSH-CAM": ["Our DFT code then relaxed the perfect cell and twelve of the defect's structures in DD-RSH-CAM, on the same lattice but without dispersion forces. The perfect cell's atoms hardly moved. The valence-band top and the gap of 1.47 eV are DD-RSH-CAM's by our DFT code for the crystal's own cell, whose atoms were relaxed likewise, but on a k-mesh and with its symmetry kept. That hardly changed the gap. DD-RSH-CAM's share of exact exchange falls from 100% at short range to 10% at long range, which is the inverse of the crystal's electronic permittivity, and is half way between at 0.4 Å.", "At each structure's end our DFT code searched for a lower electronic state, with the net spin free. The atoms were held in that search, so it can miss a state that is lower only once they have moved. For the states that count it found none more than 0.03 eV lower.", "With r²SCAN+rVV10, VASP also relaxed the states that are stable or nearly so in a larger supercell, of 96 atoms whose images lie 14.8 Å apart, and corrected them likewise. That changed their energies by +0.01 eV at +2, +0.10 eV at +1, +0.19 eV at 0 and +0.10 eV at −1. In that cell they and the perfect crystal were last relaxed with four k-points in place of one, which by itself changed their energies by up to 0.12 eV. DD-RSH-CAM wasn't run in that cell, and its energies at those charges are given the same changes. Any other charge takes the change of the nearest one that was repeated.", "As the Fermi level rises through the gap, the defect's charge goes from +2 to +1, then 0. (+2/+1) lies 0.84 eV above the valence-band top and 0.64 eV below the conduction-band bottom. (+1/0) lies 1.21 eV above the valence-band top and 0.27 eV below the conduction-band bottom. No negative state was found to be stable in the gap (though the crossing (0/−1) lies only 0.07 eV inside the conduction band).", "Counting from the valence-band top, the study from r²SCAN+rVV10's energies, in HSE06's gap of 1.4 eV, has (+2/+1) at 0.83 eV; (+1/0) at 1.20 eV. That puts (+2/+1) 0.60 eV and (+1/0) 0.22 eV below HSE06's conduction-band bottom.", "At a charge of +2, with three unpaired electrons and 62% of the atoms' spin on one Ta, it has 4 Al at 2.83 Å and 6 Sb at 3.02 Å. At a charge of +1, with two unpaired electrons and 63% of the atoms' spin on one Ta, it has 4 Al at 2.72 to 2.83 Å and 6 Sb at 3.00 to 3.07 Å. At a charge of 0, with one unpaired electron and 65% of the atoms' spin on one Ta, it has 4 Al at 2.74 Å and 6 Sb at 3.01 to 3.07 Å.", "The defect's own relaxation in DD-RSH-CAM gained 0.01 eV at +5, 0.01 eV at +4, 0.01 eV at +3, 0.00 eV at +2, 0.00 eV at +1, 0.00 eV at 0, 0.00 eV at −1, 0.00 eV at −2 and 0.00 eV at −3.", "At a charge of +1 the defect can capture a hole from the valence-band top, which frees 0.84 eV. The atoms then move, by 1.6 amu^½ Å in mass-weighted distance, and give 0.12 eV to phonons, so the emission peaks at 0.72 eV. Of that relaxation, 0.03 eV is the correction for the cell's size, mostly for the ions' polarisation beyond it. The motion and its forces are only those within the cell. By the forces that set off that motion, the phonons' mean energy is 33 meV, and so the Huang–Rhys factor is 3.5. That makes the band 0.15 eV wide at half its height in the cold, and 0.19 eV at 300 K. The two states' parabolas cross 1.1 eV up, which is the classical barrier to capture without light. Any error in DD-RSH-CAM's gap passes into these energies. Stiff modes rule the phonons' mean energy, so the Huang–Rhys factor is a lower bound. This isn't the light of a transition within Ta's own d or f shells, which wasn't calculated. This hybrid's light, as it's calculated here, wasn't checked against measurement.", "Where Ta has a partly filled d or f shell, its levels are less sure, since its starting structures and spins come from semilocal functionals, and a hybrid too can misplace such a shell."]}, "run_times": ["HSE06 single point, with a search for lower states, in our DFT code, 2 runs (48 to 49 atoms): 87 to 183 s each on 8 vCPUs (AMD EPYC).", "HSE06 relaxation, with a search for lower states, in our DFT code (48 atoms): 15 s on one H200.", "HSE06 band edges of the host in our DFT code (8 atoms): 7 s on 16 vCPUs (AMD EPYC).", "HSE06 relaxation of the host's own cell in our DFT code (8 atoms): 12 s on 8 vCPUs (Intel Xeon).", "HSE06 band edges of the host in our DFT code (8 atoms): 7 s on 8 vCPUs (AMD EPYC).", "HSE06 relaxation, with a search for lower states, in our DFT code, 12 runs (49 atoms): 251 to 1,420 s each on 8 vCPUs (AMD EPYC, Intel Xeon).", "DD-RSH-CAM single point, with a search for lower states, in our DFT code, 2 runs (48 to 49 atoms): 124 to 243 s each on 8 vCPUs (AMD EPYC, Intel Xeon).", "DD-RSH-CAM relaxation, with a search for lower states, in our DFT code, 13 runs (48 to 49 atoms): 78 to 1,256 s each on 8 vCPUs (AMD EPYC, Intel Xeon).", "DD-RSH-CAM band edges of the host in our DFT code (8 atoms): 8 s on 16 vCPUs (AMD EPYC).", "DD-RSH-CAM relaxation of the host's own cell in our DFT code (8 atoms): 22 s on 8 vCPUs (Intel Xeon).", "DD-RSH-CAM band edges of the host in our DFT code (8 atoms): 44 s on 8 vCPUs (Intel Xeon).", "HSE06 single point of a reference in our DFT code (1 atoms): 13 s on 8 vCPUs (AMD EPYC).", "r²SCAN+rVV10 single point, with a search for lower states, in our DFT code, 4 runs (48 to 49 atoms): 58 to 94 s each on 8 vCPUs (AMD EPYC, Intel Xeon).", "r²SCAN+rVV10 single point of a reference in our DFT code (1 atoms): 4 s on 8 vCPUs (AMD EPYC)."]}